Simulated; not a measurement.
{"formula": "Ta2RhPd6", "space_group": "C2/m", "property": "electric field gradients and quadrupole couplings", "method": {"name": "r²SCAN", "program": "our DFT code", "known_error": "In our tests on 74 crystals, 83 quadrupole couplings of various elements lay typically 10% from the measured ones, and within 25% four times in five, though small ones can be far off."}, "notes": ["The gradients are for atoms at rest. Vzz is the tensor's principal value of largest size. A coupling is the size of eQVzz/h, for the isotope's tabulated quadrupole moment Q (Stone, IAEA, INDC(NDS)-0833, 2021). A site's number counts its element's sites in the structure's order.", "Spin–orbit coupling is left out, which can move the gradients at and beside Ta. In our tests it moved some heavy elements' by next to nothing, and Bi's in Bi₂Se₃ by over half."], "caution": "Some of these results are doubtful; see the notes after them.", "structure": {"cell": {"a": 11.977, "b": 3.841, "c": 6.265, "beta": 108.54}, "sites": [["Ta", "4i", 0.442, 0, 0.6871], ["Rh", "2a", 0, 0, 0], ["Pd", "4i", 0.1044, 0, 0.6624], ["Pd", "4i", 0.2193, 0, 0.3364], ["Pd", "4i", 0.3348, 0, 0.0001]], "relaxed_in": "r²SCAN", "starting_structure": "a calculated one from the Alexandria database"}, "values": {"sites": {"Ta": {"Vzz_1e21_V_per_m2": 3.26, "asymmetry": 0.8, "isotope": "181Ta", "quadrupole_coupling_size_MHz": 250, "highest_NQR_line_MHz": 49.8}, "Rh": {"Vzz_1e21_V_per_m2": -10.4, "asymmetry": 0.36}, "Pd1": {"Vzz_1e21_V_per_m2": 6.75, "asymmetry": 0.99, "isotope": "105Pd", "quadrupole_coupling_size_MHz": 108, "highest_NQR_line_MHz": 28.6}, "Pd2": {"Vzz_1e21_V_per_m2": -4.62, "asymmetry": 0.3, "Vzz_axis": "at 89° to its shortest bond (to Ta)", "isotope": "105Pd", "quadrupole_coupling_size_MHz": 73.7, "highest_NQR_line_MHz": 21.7}, "Pd3": {"Vzz_1e21_V_per_m2": -4.08, "asymmetry": 0.71, "Vzz_axis": "along b", "isotope": "105Pd", "quadrupole_coupling_size_MHz": 65.1, "highest_NQR_line_MHz": 18.1}}}, "ground_state": {"method": "r²SCAN", "program": "our DFT code", "energy_above_hull_meV_per_atom": 56, "magnetic_order": "none"}, "notes_on_the_results": {"notes": ["By Löwdin's projections, Pd1's d orbitals hold 9.22 electrons, and dxy + dx²−y² − (dxz + dyz)/2 − dz² is +0.07, with z along the axis of Vzz; Pd2's d orbitals hold 9.25 electrons, and dxy + dx²−y² − (dxz + dyz)/2 − dz² is −0.05, with z along the axis of Vzz; Pd3's d orbitals hold 9.23 electrons, and dxy + dx²−y² − (dxz + dyz)/2 − dz² is −0.06, with z along the axis of Vzz. These counts move charge from anions to cations, so they compare only between sites with like neighbours, and to about 0.03 electron. A positive imbalance makes Vzz more positive, but uneven p orbitals, which aren't counted, often outweigh it.", "The gradient at Pd1, Pd2 and Pd3 is what is left of large parts that cancel. In our repeats of gradients over 0.3 × 10²¹ V/m² that passed our other checks, our DFT code's and VASP's sizes differed by over a quarter at 3 of 36 sites of Pd and 12 of 55 of Pt.", "At Ta and Rh, a coarser mesh of k-points may change the gradient by up to a quarter, or by 0.04 × 10²¹ V/m² where it is small.", "Where the asymmetry is near 1, Vzz's sign and axis say little."]}, "run_times": {"this_property": ["Our DFT code, r²SCAN single point with electric field gradients, 2 runs (9 atoms): 21 s (1,470 k-points) and 52 s (3,087 k-points) on 16 vCPUs (AMD EPYC).", "Our DFT code, r²SCAN single point (9 atoms, 800 k-points): 14 s on 16 vCPUs (AMD EPYC).", "Together these used 23 vCPU-minutes."]}}